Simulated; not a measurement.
{"formula": "SrNiF4", "space_group": "I4/mcm", "property": "relaxed structure and formation energy", "method": {"name": "r²SCAN+U (U = 2.4 eV on Ni)", "program": "dft", "known_error": "On oxides and halides with a U in our tests, it missed measured formation enthalpies by 0.03 eV per atom and volumes by 1% on average. Its competing phases and elements may have used any of our builds. Put on one zero, their energies agreed within 0.13 meV per atom in nine of ten, but about one magnetic run in fifty ended in another state."}, "notes": ["A learned potential took the relaxation's first steps, and DFT finished it. No distortion of lower symmetry was looked for, except any that an order of spins or orbitals brings, so the crystal may be unstable against one.", "The hull is built from a list of measured and predicted phases of these elements, in the same method. Most of those were relaxed by a learned potential and then loosely by DFT, which in a few left the potential's cell as it was.", "The energies of the metals with a U, and of O₂, F₂ and Cl₂, each have a shift that is fitted to measured formation enthalpies.", "In our tests on fluorides of Cr and Co, the method favoured the metal's higher valence by about 0.2 eV per metal atom, which bears on the energy above the hull.", "The formation energy is relative to fcc Sr (ferromagnetic in r²SCAN, unlike the real metal; the moments lower that metal by about 8 meV per Sr atom), Ni's fitted energy and F₂'s fitted energy.", "In our tests on five chlorides and bromides, the gap in r²SCAN with a U was up to 1.5 eV too narrow. We have tested no fluoride, whose gap may be several eV too narrow.", "r²SCAN+U can choose the wrong magnetic order, or give one to a crystal that really has none."], "caution": "Some of these results are doubtful; see the notes after them.", "values": {"formation_energy_eV_per_atom": -3.175, "energy_above_hull_meV_per_atom": 107, "band_gap_eV": 3.63, "gap_is_direct": false, "least_direct_gap_eV": 3.98, "density_g_per_cm3": 4.37, "volume_Å3_per_atom": 14.06, "magnetic_order": "ferromagnetic", "kind_of_order_is_decided_in_this_method": false, "net_moment_μB_per_formula_unit": 2.0, "dimensions_of_bonding": 3, "is_polar": false, "nearest_neighbours_Å": {"Ni–F": 1.95, "Sr–F": 2.48}, "neighbours": {"Sr": "8 F at 2.48 Å", "Ni": "4 F at 1.95 Å [NiF₄ square, angles 85 to 95°]", "F": "1 Ni at 1.95 Å and 2 Sr at 2.48 Å"}, "shortest_distances_of_other_pairs_Å": {"Sr–Ni": 3.89, "Sr–Sr": 3.95, "Ni–Ni": 3.95}, "lowest_mixture_of_other_formulas": [{"formula": "NiF2", "space_group": "P4_2/mnm", "share_of_atoms": 0.5, "formation_energy_eV_per_atom": -2.309, "structure_is_from": "the Materials Project"}, {"formula": "SrF2", "space_group": "Fm-3m", "share_of_atoms": 0.5, "formation_energy_eV_per_atom": -4.254, "structure_is_from": "the Materials Project"}], "energy_above_that_mixture_meV_per_atom": 107}, "structure": {"cell": {"a": 5.582, "c": 10.832}, "sites": [["Sr", "4a", 0, 0, 0.25], ["Ni", "4d", 0, 0.5, 0], ["F", "16l", 0.1818, 0.6818, 0.1213]], "relaxed_in": "r²SCAN+U (U = 2.4 eV on Ni)", "before_relaxation": {"source": "a calculated one from the Alexandria database", "space_group": "I4/mcm", "cell": {"a": 5.657, "c": 10.919}, "sites": [["Sr", "4a", 0, 0, 0.25], ["Ni", "4d", 0, 0.5, 0], ["F", "16l", 0.1804, 0.6804, 0.1219]]}}, "notes_on_the_results": {"notes": ["Another state ties with parallel spins, which are shown by convention.", "Through its 8 F, Sr shares edges with 4 Sr, and corners with 8 Ni. Through its 4 F, Ni shares corners with 8 Sr.", "Another structure of this formula, one from the Materials Project in space group Cmc2_1, lies 93 meV per atom below the crystal. That structure has a formation energy of −3.267 eV per atom and 13.4 Å³ per atom, and is listed with 12 atoms in its primitive cell. On its own mesh of k-points, that structure's gap is 5.2 eV in r²SCAN+U (a full calculation may find another magnetic order, and a gap that differs by about 1 eV).", "The relaxed crystal is itself among the listed phases, one built by analogy with a form of SrPdF₄.", "The magnetic order is undecided, since the lowest states are too close to rank with confidence.", "The gap depends on the order: in r²SCAN+U and on the same k-points, another state, with opposed spins and no net moment, has a gap that is 0.16 eV wider.", "Occupations of the d shells' natural orbitals, out of 1 for each spin, with U = 2.4 eV on Ni: Ni, majority 1.00 × 4, 0.99 and minority 1.00 × 3, 0.14, 0.04.", "The electrons with a U may settle in several states, and this is the lowest that a search found in this cell.", "The band gap runs from the top of the valence bands at the zone-boundary point k = (0.5, 0.5, 0) in the majority spin to the bottom of the conduction bands at Γ in the other. The least direct gap within one spin lies at Γ. Here k is in the reciprocal axes of the conventional cell."]}, "run_times": {"relaxation_and_ground_state": ["The learned potential PET-OMat, first guess at the structure, which DFT may not use (12 atoms): 8 s on 4 vCPUs (AMD EPYC).", "r²SCAN+U single point, 18 runs: from 6 s (12 atoms, 32 k-points, spin-polarised, light settings) to 46 s (12 atoms, 256 k-points, spin-polarised) on 4 vCPUs (Intel Xeon), summing to 6.3 min.", "r²SCAN+U single point, 2 runs (24 atoms, spin-polarised): 7 s (32 k-points, light settings) and 12 s (128 k-points) on 16 vCPUs.", "r²SCAN+U search for the lowest filling of the orbitals, 2 runs (12 atoms, 16 k-points, spin-polarised, light settings): 11 to 39 s each on 4 vCPUs (Intel Xeon).", "r²SCAN+U relaxation (12 atoms, 75 k-points, spin-polarised, 6 steps): 17 s on 4 vCPUs (Intel Xeon).", "r²SCAN+U single point with band energies (12 atoms, 256 k-points, bands at 62 k-points, spin-polarised): 13 s on 16 vCPUs (Intel Xeon).", "r²SCAN+U single point with band energies (12 atoms, 256 k-points, bands at 17 k-points, spin-polarised): 34 s on 4 vCPUs (Intel Xeon).", "Together these used 41 vCPU-minutes."]}}